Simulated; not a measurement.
{"material": "amorphous SiO₂/largely crystalline HfO₂ with an oxide layer of 75% Ho and 25% Ba", "family": "dipole layers between amorphous silica and largely crystalline hafnia", "design": {"dopant": "Ba", "codopant": "Ho", "share": 75}, "added_cations_1e14_per_cm2": {"Ba": 1.81, "Ho": 5.44}, "method": "Learned potentials made this structure. NEP89 quenched the two films, and PET-MAD relaxed them, and then, with every mass set to 25 u, melted the middle of the stack at 5000 K, held it at 3200 K for 4.5 ps, cooled it to 1400 K in 9 ps and then to 100 K, and relaxed it. r²SCAN in our DFT code at 500 eV (PAW, Γ point, dipole correction) then relaxed it for up to 12 steps, towards 0.12 eV/Å. Atoms tagged 0 stayed where the potentials put them, and those tagged 2 moved as one body. The undoped stacks' and crystalline oxides' values were calculated beforehand in our DFT code, with the same PAW files. A threshold shift is the vacuum step of a blank, which is the same stack with a layer of HfO₂, less this stack's. The learned potential is poor for open 4f shells, so it melted Y in place of Ho, and only the DFT relaxation tells the two apart. There Ho is trivalent, with its 4f electrons held in the core, so their levels are left out of the gap.", "check_against_measurements": "This method missed its check: for six elements, differences between mean shifts were 0.32 V off, where 0.25 was allowed and predicting no change gives 0.44. That supports a large change's direction, and not its size. The other quantities are unchecked. No measured shift was compared for Ba. No measured shift was compared for Ho.", "limits": "There is no silicon channel, gate metal or fixed charge, and the layer was put at the interface by hand. The potentials have no explicit long-range electrostatics. PET-MAD's energies favour large dipoles more than r²SCAN's do, so it probably exaggerates differences between layers. The slab's free faces can set its gap. The melt's height is fixed by an assumed volume for each oxide, which the added thickness mostly repeats.", "note": "This is one small glass. Its step scatters from glass to glass by 0.6 to 1.2 V, depending on the layer, so only the mean of many is a prediction. A state's shares are as our DFT code divides it among the atoms, and another division would give other shares.", "caution": "Some of these results are doubtful; see the notes after them.", "zero_of_the_shifts": "The blank only adds HfO₂ to HfO₂, which should shift nothing, yet its vacuum step lies 0.26 ± 0.05 V from that of the stack with no layer, for an unknown cause. So the zero of these shifts is unsure by about that much, and those from the blank were mostly more negative than the measured ones.", "threshold_shift_of_all_cells_V": {"mean": -0.553, "standard_error": 0.078, "cells": 128, "mean_from_the_stack_with_no_layer": -0.289}, "r2SCAN": {"vacuum_step_hafnia_less_silica_eV": -1.416, "slab_gap_eV": 3.846, "highest_filled_state_shares": {"Si": 0.0, "O": 0.92, "Hf": 0.02, "Ho": 0.05, "Ba": 0.01}, "lowest_empty_state_shares": {"Si": 0.0, "O": 0.39, "Hf": 0.61, "Ho": 0.0, "Ba": 0.0}, "threshold_shift_V": -0.058, "largest_force_left_eV_per_angstrom": 0.081, "dopants": {"Ba": {"effective_coordination_number": 4.86, "oxygen_bond_angstrom": 2.703, "share_of_its_oxygens_on_Si": 0.67, "share_of_its_oxygens_on_Hf": 0.11}, "Ho": {"effective_coordination_number": 5.18, "oxygen_bond_angstrom": 2.231, "share_of_its_oxygens_on_Si": 0.35, "share_of_its_oxygens_on_Hf": 0.5}}, "Si_O_Si_bridges": 42, "oxygens_on_one_Si": 12, "O_O_bonds": 0}, "structure_from_the_learned_potentials": {"cell_angstrom": [10.5, 10.5, 29.0], "elements": "Si Si O O O O O Si O O Si O O O Si O O O Si O O Si Si O O O O Si O O O O Si O Si O Si O Si O O O O O Si O Si Si Si O O Si Si O O O O O O Si O O O O O Si O Si Si O Si O O O O Hf O Hf Hf Hf O O O O O O Hf Hf Hf O O O Hf Hf Hf O O O O O Hf O O O O Hf Hf O O Hf O Hf O O O Hf Hf O O O Hf Hf O O Hf O Hf Hf O Hf O Hf O O O O O O O O O O O O O Ho O O Ho Ho O Ba O Ba O Ho O Ho O O Ho O O", "tags": "0001110101000000110010010001101100011110110111111000000001011011000101102221221221121121121221121121222211112222121212121211112221221111111122221111111111111111111", "positions_angstrom": [[7.484, 8.54, 6.0], [7.099, 0.85, 5.988], [1.597, 6.34, 5.657], [6.664, 0.762, 17.889], [5.256, 4.836, 11.912], [8.521, 9.726, 11.53], [4.735, 9.194, 8.666], [1.752, 7.855, 10.88], [6.748, 2.186, 5.122], [6.82, 0.946, 14.722], [2.865, 2.581, 6.125], [6.34, 3.605, 7.232], [8.898, 7.745, 6.046], [1.711, 3.65, 5.688], [1.023, 4.974, 6.299], [5.766, 0.5, 6.888], [5.464, 4.201, 14.422], [8.644, 5.097, 12.256], [5.43, 6.338, 5.763], [4.28, 2.982, 5.485], [6.104, 2.6, 10.817], [6.027, 9.98, 8.138], [9.657, 0.68, 7.818], [1.725, 2.653, 9.999], [5.428, 6.012, 7.378], [2.886, 7.628, 7.614], [1.308, 4.886, 7.901], [4.785, 5.266, 13.415], [1.72, 6.52, 9.97], [9.919, 5.189, 6.107], [6.446, 0.314, 9.485], [0.796, 5.094, 12.228], [6.574, 5.019, 8.015], [10.076, 2.051, 8.613], [5.82, 3.424, 5.692], [0.254, 0.608, 10.795], [5.488, 1.045, 10.606], [5.405, 0.437, 12.069], [1.671, 4.545, 13.47], [6.456, 7.503, 5.334], [4.028, 1.301, 9.891], [10.006, 5.214, 9.924], [7.07, 8.876, 7.548], [2.281, 7.767, 12.367], [5.415, 4.047, 10.523], [6.441, 4.909, 9.608], [9.931, 4.647, 11.444], [0.224, 0.996, 17.251], [9.745, 9.831, 10.539], [3.097, 2.569, 7.724], [2.08, 8.963, 5.528], [1.762, 10.338, 6.359], [2.645, 7.499, 6.01], [8.332, 1.097, 7.008], [2.472, 10.2, 7.802], [7.482, 9.965, 5.188], [10.321, 6.966, 8.058], [2.626, 8.9, 10.028], [4.007, 6.961, 5.32], [0.627, 5.891, 8.984], [10.243, 10.264, 16.369], [2.395, 1.121, 5.604], [9.447, 9.988, 8.923], [4.003, 3.893, 9.78], [0.201, 0.15, 6.688], [9.241, 6.435, 6.937], [7.943, 5.784, 7.628], [0.226, 2.086, 10.141], [3.154, 8.936, 8.536], [0.22, 8.522, 10.97], [3.181, 2.561, 9.324], [5.884, 4.93, 5.036], [5.621, 4.186, 21.948], [5.623, 7.687, 21.941], [8.149, 0.693, 22.142], [8.368, 6.256, 18.586], [8.146, 7.691, 22.139], [4.365, 0.686, 23.525], [2.132, 0.769, 19.773], [9.614, 4.189, 23.537], [2.895, 7.683, 22.132], [1.599, 7.357, 18.09], [4.354, 6.217, 19.572], [0.374, 0.699, 21.944], [1.494, 8.016, 15.147], [9.697, 6.034, 20.097], [4.366, 4.184, 23.531], [7.87, 2.52, 17.949], [1.752, 1.6, 14.537], [5.654, 2.438, 23.905], [6.669, 2.477, 20.077], [0.37, 4.186, 21.954], [9.615, 7.69, 23.526], [5.477, 4.29, 19.68], [0.241, 4.261, 19.849], [3.215, 2.432, 23.96], [1.62, 9.37, 20.311], [6.728, 7.5, 18.089], [0.406, 9.441, 23.888], [1.66, 5.816, 20.26], [1.783, 9.437, 22.421], [0.372, 7.685, 21.943], [2.899, 0.689, 22.135], [3.216, 9.434, 23.946], [8.555, 3.084, 16.17], [5.786, 0.553, 19.755], [2.784, 5.723, 18.336], [1.406, 2.558, 20.301], [8.465, 5.944, 23.959], [9.618, 0.69, 23.529], [5.625, 0.696, 21.946], [1.779, 2.436, 22.434], [0.668, 2.241, 16.246], [5.654, 9.437, 23.893], [1.098, 4.485, 18.0], [7.031, 5.939, 22.43], [10.235, 4.189, 16.46], [8.146, 4.19, 22.151], [3.985, 1.241, 19.643], [3.216, 5.939, 23.957], [5.662, 7.746, 19.78], [7.033, 9.441, 22.429], [9.03, 4.087, 18.694], [6.38, 4.011, 17.881], [6.28, 9.315, 17.042], [3.669, 1.995, 15.413], [4.363, 7.684, 23.52], [1.778, 5.934, 22.433], [8.467, 9.44, 23.957], [0.546, 7.648, 19.753], [0.405, 5.941, 23.905], [7.03, 2.44, 22.436], [3.636, 5.76, 16.521], [9.468, 8.467, 14.131], [9.469, 7.991, 18.584], [7.95, 8.979, 16.202], [3.855, 3.91, 18.595], [4.932, 9.308, 18.752], [6.835, 9.408, 20.387], [6.868, 5.884, 20.162], [8.467, 2.439, 23.964], [5.654, 5.938, 23.897], [0.406, 2.436, 23.908], [2.895, 4.185, 22.148], [1.615, 0.586, 17.946], [8.716, 10.433, 14.719], [4.921, 9.119, 15.623], [2.021, 3.0, 13.2], [0.901, 9.16, 13.374], [3.495, 7.437, 15.013], [9.262, 5.95, 16.768], [7.526, 2.939, 13.226], [2.641, 10.45, 13.924], [7.659, 7.497, 12.515], [9.884, 3.014, 11.191], [4.581, 3.702, 16.392], [0.05, 0.778, 13.831], [10.162, 8.019, 16.316], [3.122, 5.32, 13.65], [5.223, 6.78, 13.689], [4.798, 0.415, 14.209], [0.78, 4.666, 14.843], [9.605, 1.513, 18.295]]}, "structure_after_r2SCAN": {"cell_angstrom": [10.5, 10.5, 29.0], "elements": "Si Si O O O O O Si O O Si O O O Si O O O Si O O Si Si O O O O Si O O O O Si O Si O Si O Si O O O O O Si O Si Si Si O O Si Si O O O O O O Si O O O O O Si O Si Si O Si O O O O Hf O Hf Hf Hf O O O O O O Hf Hf Hf O O O Hf Hf Hf O O O O O Hf O O O O Hf Hf O O Hf O Hf O O O Hf Hf O O O Hf Hf O O Hf O Hf Hf O Hf O Hf O O O O O O O O O O O O O Ho O O Ho Ho O Ba O Ba O Ho O Ho O O Ho O O", "tags": "0001110101000000110010010001101100011110110111111000000001011011000101102221221221121121121221121121222211112222121212121211112221221111111122221111111111111111111", "positions_angstrom": [[7.484, 8.54, 6.0], [7.099, 0.85, 5.988], [1.597, 6.34, 5.657], [6.536, 0.441, 17.672], [5.278, 4.855, 11.85], [8.57, 9.743, 11.589], [4.735, 9.194, 8.666], [1.771, 7.822, 10.876], [6.748, 2.186, 5.122], [6.652, 0.713, 14.695], [2.865, 2.581, 6.125], [6.34, 3.605, 7.232], [8.898, 7.745, 6.046], [1.711, 3.65, 5.688], [1.023, 4.974, 6.299], [5.766, 0.5, 6.888], [5.437, 4.068, 14.31], [8.566, 5.007, 12.206], [5.43, 6.338, 5.763], [4.28, 2.982, 5.485], [6.084, 2.561, 10.836], [6.027, 9.98, 8.138], [9.657, 0.68, 7.818], [1.726, 2.677, 9.981], [5.428, 6.012, 7.378], [2.886, 7.628, 7.614], [1.308, 4.886, 7.901], [4.751, 5.167, 13.355], [1.712, 6.49, 9.97], [9.919, 5.189, 6.107], [6.448, 0.313, 9.48], [0.736, 5.034, 12.192], [6.574, 5.019, 8.015], [10.076, 2.051, 8.613], [5.82, 3.424, 5.692], [0.302, 0.592, 10.76], [5.46, 1.019, 10.593], [5.351, 0.348, 12.024], [1.655, 4.33, 13.312], [6.456, 7.503, 5.334], [4.011, 1.288, 9.871], [9.97, 5.202, 9.9], [7.07, 8.876, 7.548], [2.278, 7.704, 12.372], [5.435, 4.015, 10.502], [6.476, 4.868, 9.601], [9.871, 4.597, 11.404], [0.012, 0.651, 17.041], [9.764, 9.837, 10.548], [3.097, 2.569, 7.724], [2.08, 8.963, 5.528], [1.762, 10.338, 6.359], [2.645, 7.499, 6.01], [8.332, 1.097, 7.008], [2.472, 10.2, 7.802], [7.482, 9.965, 5.188], [10.321, 6.966, 8.058], [2.659, 8.864, 10.04], [4.007, 6.961, 5.32], [0.612, 5.877, 8.983], [9.922, 9.996, 16.118], [2.395, 1.121, 5.604], [9.428, 9.992, 8.935], [4.024, 3.883, 9.758], [0.201, 0.15, 6.688], [9.241, 6.435, 6.937], [7.943, 5.784, 7.628], [0.244, 2.074, 10.125], [3.154, 8.936, 8.536], [0.244, 8.514, 10.941], [3.181, 2.564, 9.316], [5.884, 4.93, 5.036], [5.452, 3.865, 21.708], [5.454, 7.366, 21.701], [7.979, 0.372, 21.902], [8.211, 5.93, 18.311], [7.976, 7.37, 21.899], [4.195, 0.365, 23.285], [1.945, 0.432, 19.529], [9.445, 3.868, 23.297], [2.725, 7.362, 21.892], [1.434, 7.065, 17.893], [4.211, 5.934, 19.376], [0.204, 0.378, 21.704], [1.3, 7.844, 15.034], [9.537, 5.714, 19.819], [4.196, 3.863, 23.291], [7.717, 2.203, 17.685], [1.6, 1.503, 14.361], [5.485, 2.117, 23.665], [6.495, 2.17, 19.841], [0.201, 3.866, 21.714], [9.445, 7.369, 23.286], [5.347, 4.003, 19.462], [0.108, 3.947, 19.615], [3.046, 2.111, 23.72], [1.45, 9.044, 20.09], [6.583, 7.19, 17.82], [0.237, 9.12, 23.648], [1.498, 5.506, 20.042], [1.613, 9.116, 22.181], [0.203, 7.364, 21.704], [2.729, 0.369, 21.895], [3.046, 9.113, 23.706], [8.45, 2.783, 15.931], [5.618, 0.238, 19.514], [2.642, 5.473, 18.144], [1.25, 2.235, 20.053], [8.295, 5.624, 23.719], [9.448, 0.37, 23.289], [5.456, 0.376, 21.706], [1.609, 2.116, 22.194], [0.543, 1.93, 16.138], [5.484, 9.117, 23.653], [0.996, 4.198, 17.794], [6.861, 5.618, 22.19], [10.131, 3.883, 16.297], [7.976, 3.869, 21.911], [3.803, 0.888, 19.371], [3.046, 5.618, 23.717], [5.538, 7.444, 19.526], [6.864, 9.12, 22.189], [8.928, 3.76, 18.407], [6.278, 3.756, 17.659], [6.131, 9.042, 16.777], [3.527, 1.906, 15.224], [4.194, 7.363, 23.28], [1.609, 5.613, 22.193], [8.298, 9.119, 23.717], [0.348, 7.349, 19.509], [0.235, 5.62, 23.665], [6.861, 2.12, 22.196], [3.511, 5.592, 16.337], [9.346, 8.201, 13.898], [9.274, 7.681, 18.32], [7.722, 8.64, 15.822], [3.738, 3.652, 18.362], [4.79, 8.991, 18.511], [6.683, 9.099, 20.152], [6.732, 5.576, 19.922], [8.297, 2.118, 23.724], [5.485, 5.617, 23.657], [0.237, 2.115, 23.668], [2.725, 3.865, 21.908], [1.359, 0.115, 17.737], [8.518, 10.164, 14.39], [4.69, 8.968, 15.439], [1.992, 2.814, 12.92], [0.778, 9.027, 13.318], [3.31, 7.298, 14.845], [9.137, 5.645, 16.498], [7.528, 2.815, 13.261], [2.473, 10.341, 13.844], [7.506, 7.342, 12.34], [9.857, 2.969, 11.16], [4.464, 3.563, 16.209], [-0.118, 0.646, 13.714], [9.902, 7.754, 16.052], [3.079, 5.143, 13.53], [5.14, 6.679, 13.672], [4.63, 0.296, 14.115], [0.788, 4.262, 14.71], [9.418, 1.19, 18.108]]}, "notes_on_the_results": {"known_limit": "Where our DFT code holds a lanthanide's 4f shell in the core, it uses pslibrary's PAW files with an added f projector. That projector was set by agreement with VASP, so a repeat in VASP isn't wholly independent. "}, "run_times": ["melt and quench of 2 cells with the learned potential PET-MAD, 64 runs (163 atoms): 2,783 to 5,676 s each on 4 vCPUs (AMD EPYC, Intel Xeon).", "r²SCAN relaxation in our DFT code, 128 runs (163 atoms): 131 to 1,271 s each on 16 vCPUs (AMD EPYC, Intel Xeon).", "HSE06 single point in our DFT code, 4 runs (163 atoms): 660 to 1,453 s each on 16 vCPUs (Intel Xeon)."]}